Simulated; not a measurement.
{"formula": "Ni2Pt3Zn", "space_group": "P4/mmm", "property": "relaxed structure and formation energy", "method": {"name": "r²SCAN", "program": "our DFT code", "known_error": "On magnetic metals in our tests, it missed measured formation enthalpies by 0.08 eV per atom and volumes by 2% on average. Its competing phases and elements may have used any of our builds. Put on one zero, their energies agreed within 0.13 meV per atom in nine of ten, but about one magnetic run in fifty ended in another state."}, "notes": ["A learned potential took the relaxation's first steps, and DFT finished it. No distortion of lower symmetry was looked for, except any that an order of spins or orbitals brings, so the crystal may be unstable against one.", "The values with spin–orbit coupling rest on a further run, with no atom moved and the spins started along c. All the others leave it out. In our tests on six compounds, our DFT code and VASP differed by 0.01 eV per atom on average in the coupling's effect on the formation energy.", "The hull is built from a list of measured and predicted phases of these elements, in the same method. Most of those were relaxed by a learned potential and then loosely by DFT, which in a few left the potential's cell as it was.", "In our tests the cohesive energies of 22 transition metals missed by 0.4 eV per atom on average, and a compound carries its elements' errors in proportion.", "The states at the Fermi level are averaged over about 0.1 eV.", "A label such as Pt1 counts that element's sites, in the structure's order.", "The formation energy is relative to ferromagnetic fcc Ni, fcc Pt and hcp Zn.", "Our list of phases has no other structure of this formula, so none was compared.", "r²SCAN can give a metal moments that are too large, or that the real one lacks, and can choose the wrong order."], "caution": "Some of these results are doubtful; see the notes after them.", "structure": {"cell": {"a": 2.758, "c": 10.63}, "sites": [["Ni", "2g", 0, 0, 0.1636], ["Pt", "1c", 0.5, 0.5, 0], ["Pt", "2h", 0.5, 0.5, 0.328], ["Zn", "1b", 0, 0, 0.5]], "relaxed_in": "r²SCAN", "before_relaxation": {"source": "a calculated one from the Alexandria database", "space_group": "P4/mmm", "cell": {"a": 2.76, "c": 10.92}, "sites": [["Ni", "2g", 0, 0, 0.1625], ["Pt", "1c", 0.5, 0.5, 0], ["Pt", "2h", 0.5, 0.5, 0.3276], ["Zn", "1b", 0, 0, 0.5]]}}, "values": {"formation_energy_eV_per_atom": -0.28, "energy_above_hull_meV_per_atom": 19, "cohesive_energy_eV_per_atom": 4.92, "band_gap_eV": 0.0, "states_at_fermi_level_per_eV_per_atom": 0.75, "unenhanced_sommerfeld_coefficient_mJ_per_K2_per_mol_of_atoms": 1.77, "density_g_per_cm3": 15.77, "volume_Å3_per_atom": 13.48, "magnetic_order": "ferromagnetic", "kind_of_order_is_decided_in_this_method": false, "net_moment_μB_per_formula_unit": 2.56, "formation_energy_with_spin_orbit_eV_per_atom": -0.262, "band_gap_with_spin_orbit_eV": 0.0, "states_at_fermi_level_with_spin_orbit_per_eV_per_atom": 0.79, "dimensions_of_bonding": 3, "is_polar": false, "nearest_neighbours_Å": {"Ni–Pt": 2.61, "Pt–Zn": 2.67}, "neighbours": {"Ni": "8 Pt (4 at 2.61 and 4 at 2.62 Å) and 4 Ni at 2.76 Å [cuboctahedron]", "Pt1": "8 Ni at 2.61 Å and 4 Pt at 2.76 Å [cuboctahedron]", "Pt2": "4 Ni at 2.62 Å, 4 Zn at 2.67 Å and 4 Pt at 2.76 Å [cuboctahedron]", "Zn": "8 Pt at 2.67 Å and 4 Zn at 2.76 Å [cuboctahedron]"}, "shortest_distances_of_other_pairs_Å": {"Ni–Zn": 3.58}, "lowest_mixture_of_other_formulas": [{"formula": "NiPt", "space_group": "P4/mmm", "share_of_atoms": 0.667, "formation_energy_eV_per_atom": -0.132, "structure_is_from": "the Materials Project"}, {"formula": "PtZn", "space_group": "P4/mmm", "share_of_atoms": 0.333, "formation_energy_eV_per_atom": -0.632, "structure_is_from": "the Materials Project"}], "energy_above_that_mixture_meV_per_atom": 19}, "notes_on_the_results": {"notes": ["The relaxed crystal is itself among the listed phases, one from Alexandria.", "The magnetic order is undecided, since the lowest states are too close to rank with confidence."]}, "run_times": {"relaxation_and_ground_state": ["The learned potential PET-OMat, first guess at the structure, which DFT may not use (6 atoms): 15 s on 4 vCPUs (AMD EPYC).", "Our DFT code, r²SCAN single point, 13 runs: from 9 s (6 atoms, 144 k-points, spin-polarised) to 37 s (12 atoms, 294 k-points, spin-polarised, light settings) on 4 vCPUs (AMD EPYC), summing to 4.3 min.", "Our DFT code, r²SCAN single point, 8 runs (spin-polarised): from 12 s to 24 s (both of those: 12 atoms, 288 k-points, light settings) on 16 vCPUs (AMD EPYC), summing to 2.4 min.", "Our DFT code, r²SCAN relaxation, 3 runs (6 atoms, spin-polarised): from 10 s (484 k-points, 5 steps) to 19 s (1,176 k-points, 4 steps) on 16 vCPUs (AMD EPYC), summing to 43 s.", "Our DFT code, r²SCAN single point with band energies (6 atoms, 1,296 k-points, bands at 255 k-points, spin-polarised): 17 s on 16 vCPUs (AMD EPYC).", "Our DFT code, r²SCAN single point with density of states (6 atoms, 363 k-points, 2,904-point k-mesh for the density of states, spin-polarised): 11 s on 16 vCPUs (AMD EPYC).", "Our DFT code, r²SCAN+SOC single point with density of states (6 atoms, 363 k-points, 2,904-point k-mesh for the density of states): 24 s on 16 vCPUs (AMD EPYC).", "Together these used 82 vCPU-minutes."]}}